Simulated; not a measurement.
{"formula": "MgNiCm2O6", "space_group": "R-3", "property": "orbital make-up of the electronic states", "method": {"name": "r²SCAN+U (U = 2.4 eV on Ni), with Löwdin's projections of the states", "program": "our DFT code", "known_error": "In our tests on eleven compounds of Cr to Ni, VASP's U, which acts on other orbitals than our DFT code's, gave the d states 1 to 9 points more of the valence edge, in one made the lowest empty state another band's, and moved the d states' centre up by up to 0.4 eV and the anion's p down by up to 0.6 in the five where those were compared, while another choice of orbitals often changes a share by 10 to 60% of itself."}, "notes": ["Our DFT code projects the states on free atoms' orbitals, made orthogonal by Löwdin's method, and our own script averages over energy, so counts and shares are approximate.", "A shell's centre is the mean energy of the middle 80% of its filled states, over all its element's atoms, and its marks are the means around their 10% and 90% points. Its count includes its share of the bonds, so a formally empty shell has one too.", "What a shell has below the lowest energy that is counted, as in the 2s bands of N, O and F, is left out, so its count can be short.", "Energies are from the valence-band top, and states are counted down to −12 eV. A shell may have gaps between its marks, so its centre is a mean and needn't be a level. Weight in a distant band can pull a mark far out, and the centre too.", "The U lowers the filled states of the shell that it acts on and raises the empty ones, so these figures depend on its size.", "In reality the 5f states of Cm are much changed by spin–orbit coupling and by correlation, which are left out, so their figures are only a rough guide.", "The shares of the highest filled and the lowest empty state are means over any states that are degenerate with them. Those within 0.3 eV can differ, since a flatter band nearby can outweigh that state.", "The rest of the states lies in shells that aren't named, such as most elements' outer s, or in no orbital, as between the atoms. Most metals' empty p shells aren't projected on, so their neighbours' counts and shares take in part of that weight.", "The d shell of Cm is wide enough to take in part of the neighbours' states, so its weight in the filled states can be too high.", "The remaining notes are on the crystal's structure and ground state.", "Nearly all the compounds of Cm from which the hull is built are copies of like elements' compounds, so a missing competing phase is likelier than usual.", "In our tests on oxides, the gap in r²SCAN with a U missed measured ones by 0.5 eV on average, and was about as often too wide as too narrow.", "With spin–orbit coupling a gap in r²SCAN+U is usually too narrow, so it needn't be nearer the real one than the gap without.", "r²SCAN+U can choose the wrong magnetic order, or give one to a crystal that really has none."], "values": {"filled_shells": {"Ni 3d": {"electrons_per_atom": 7.9, "centre_eV": -4.17, "lower_mark_eV": -5.6, "upper_mark_eV": -1.6}, "Cm 6d": {"electrons_per_atom": 1.2, "centre_eV": -3.11, "lower_mark_eV": -5.4, "upper_mark_eV": -1.0}, "Cm 5f": {"electrons_per_atom": 7.1, "centre_eV": -0.92, "lower_mark_eV": -2.2, "upper_mark_eV": -0.3}, "O 2p": {"electrons_per_atom": 4.9, "centre_eV": -2.74, "lower_mark_eV": -5.3, "upper_mark_eV": -0.7}}, "shares_within_0.3_eV_of_the_valence_band_top_percent": {"Cm 5f": 58, "O 2p": 36, "Cm 6d": 3, "Ni 3d": 1, "the rest": 1}, "shares_within_0.3_eV_of_the_conduction_band_bottom_percent": {"Ni 3d": 48, "O 2p": 41, "Cm 5f": 2, "Cm 6d": 2, "the rest": 7}, "shares_of_the_highest_filled_state_percent": {"Cm 5f": 62, "O 2p": 33, "Cm 6d": 3, "the rest": 2}, "shares_of_the_lowest_empty_state_percent": {"Ni 3d": 49, "O 2p": 38, "Cm 5f": 2, "Cm 6d": 1, "the rest": 9}}, "structure": {"cell": {"a": 5.458, "c": 12.856}, "sites": [["Mg", "3a", 0, 0, 0], ["Ni", "3b", 0, 0, 0.5], ["Cm", "6c", 0, 0, 0.2533], ["O", "18f", 0.0183, 0.437, 0.2488]], "relaxed_in": "r²SCAN+U (U = 2.4 eV on Ni)", "starting_structure": "a guess, made by putting other elements into another crystal's structure, with its cell estimated from like compounds, by learned potentials and a fit to DFT's volumes"}, "ground_state": {"method": "r²SCAN+U", "program": "our DFT code", "energy_above_hull_meV_per_atom": 51, "magnetic_order": "antiferromagnetic"}, "run_times": {"this_property": ["Our DFT code, r²SCAN+U single point with density of states (10 atoms, 6×6×6 k-mesh, 13×13×13 k-mesh for the density of states, spin-polarised): 79 s on 16 vCPUs (Intel Xeon)."]}}